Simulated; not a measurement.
{"formula": "Cd4ZnTe5", "space_group": "R3m", "property": "surface energy and band edges", "of": {"face": "(1 1 -2 0)", "termination": "Cd4ZnTe5, with Cd4ZnTe5 at 2.27 Å beneath it as cut"}, "method": {"name": "r²SCAN+rVV10 on a slab, with HSE06 for the band edges that are marked so", "program": "dft", "known_error": "In our tests on ten faces, ionisation energies were on average 0.4 eV off in HSE06 and 0.8 in r²SCAN, and up to 1.1 and 1.7 too low (MgO), and seven faces' affinities 0.3 and 0.4 eV off on average, and up to 0.9 and 1.2; the surface energy is untested."}, "notes": ["The cut breaks 5.5 Cd–Te (2.80 to 2.81 Å) and 1.4 Zn–Te (2.73 Å) bonds per nm², for the two new faces together.", "The slab is bare and stoichiometric. A learned potential (PET-OMat) chose its cut and starting positions, from which r²SCAN+rVV10 relaxed it, with its middle held. A reconstruction may have been missed.", "The remaining notes are on the crystal's structure and ground state.", "Without spin–orbit coupling, a narrow gap in r²SCAN+rVV10 of a compound of Sb, Te, Hg or Tl can be too wide as well as too narrow.", "With spin–orbit coupling a gap in r²SCAN+rVV10 is usually too narrow, so it needn't be nearer the real one than the gap without."], "values": {"surface_energy_J_per_m2": 0.35, "ionisation_energy_eV": 5.45, "electron_affinity_eV": 4.3, "ionisation_energy_hse06_eV": 5.67, "electron_affinity_hse06_eV": 4.1, "gap_at_face_eV": 1.15, "tensile_surface_stress_averaged_over_directions_N_per_m": 0.4, "outer_atoms_move_out_from_slab_middle_A": {"Cd": {"least": -0.63, "greatest": -0.46}, "Zn": -0.84, "Te": {"least": -0.2, "greatest": 0.36}}}, "structure": {"cell": {"a": 4.543, "c": 55.94}, "sites": [["Cd", "3a", 0, 0, 0], ["Cd", "3a", 0, 0, 0.1969], ["Cd", "3a", 0, 0, 0.4015], ["Cd", "3a", 0, 0, 0.5985], ["Zn", "3a", 0, 0, 0.7997], ["Te", "3a", 0, 0, 0.1465], ["Te", "3a", 0, 0, 0.3512], ["Te", "3a", 0, 0, 0.5482], ["Te", "3a", 0, 0, 0.7526], ["Te", "3a", 0, 0, 0.9497]], "relaxed_in": "r²SCAN+rVV10", "starting_structure": "a calculated one from the Alexandria database", "slab": {"atoms": 80, "thickness_A": 18.2, "surface_cell": {"a": 7.87, "b": 18.83, "gamma": 82.0}}}, "ground_state": {"method": "r²SCAN+rVV10", "program": "dft", "energy_above_hull_meV_per_atom": 14, "magnetic_order": "none"}, "notes_on_the_results": {"notes": ["The values leave out spin–orbit coupling, which takes the crystal's gap from 1.15 to 0.89 eV, and can move both band edges."]}, "run_times": {"this_property": ["The learned potential PET-OMat, first guess at the structure, which DFT may not use (10 atoms): 15 s on 4 vCPUs (Intel Xeon).", "The learned potential PET-OMat, screening and relaxations of candidate slabs, 4 runs (at most 128 atoms): from 60 s (1 face) to 4.9 min (14 faces) on 16 vCPUs, summing to 8.6 min.", "r²SCAN+rVV10 relaxation in a fixed cell, 3 runs (cell with vacuum): from 50 s (50 atoms, 3 k-points, 4 steps) to 3.0 min (80 atoms, 3 k-points, 5 steps) on 16 vCPUs, summing to 6.3 min.", "r²SCAN+rVV10 relaxation in a fixed cell (50 atoms, 4 k-points, cell with vacuum, 4 steps): 5 s on one H100 GPU.", "r²SCAN+rVV10 single point, 2 runs (cell with vacuum): 4 s (50 atoms, 6 k-points) and 12 s (80 atoms, 21 k-points) on one H100 GPU.", "r²SCAN+rVV10 single point, 6 runs: from 16 s (10 atoms, 66 k-points) to 4.4 min (10 atoms, 609 k-points) on 4 vCPUs, summing to 8.9 min.", "r²SCAN+rVV10 single point, 13 runs: from 22 s (50 atoms, 2 k-points, cell with vacuum) to 4.7 min (80 atoms, 21 k-points, cell with vacuum) on 16 vCPUs (AMD EPYC), summing to 27 min.", "r²SCAN+rVV10 single point with band energies, 2 runs (80 atoms, cell with vacuum): 4.9 min (6 k-points, bands at 11 k-points) and 5.3 min (5 k-points, bands at 13 k-points) on 16 vCPUs (AMD EPYC).", "r²SCAN+rVV10 single point with band energies, 2 runs (10 atoms, bands at 1 k-point): 5 s (25 k-points) and 13 s (49 k-points) on 4 vCPUs.", "HSE06 single point (10 atoms, 49 k-points): 13 s on 16 vCPUs (AMD EPYC).", "HSE06 single point (50 atoms, 2 k-points, cell with vacuum): 51 min on 16 vCPUs (AMD EPYC).", "HSE06 single point (50 atoms, 3 k-points, cell with vacuum): 38 min on 32 vCPUs (AMD EPYC).", "Together these used 48 vCPU-hours and 21 s of an H100.", "These runs were for 6 cuts of its faces together."]}}